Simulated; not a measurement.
{"formula": "La6Si2Te3S", "space_group": "C2/m", "property": "band gap", "method": {"name": "HSE06, without phonons or spin–orbit coupling, but for the values that name the coupling", "program": "dft", "known_error": "In our tests HSE06 closed several narrow gaps, of up to 0.3 eV, and an optical one of 0.75 eV. A zero can also be false where the real crystal has a lower symmetry."}, "notes": ["The calculation keeps the crystal's symmetry, so it could miss a gap that needs orbitals or charges to order, or atoms to pair."], "values": {"band_gap_eV": 0.0, "band_gap_with_spin_orbit_eV": 0.0}, "structure": {"cell": {"a": 19.575, "b": 4.419, "c": 8.999, "beta": 105.12}, "sites": [["La", "4i", 0.1613, 0, 0.599], ["La", "4i", 0.1725, 0, 0.0683], ["La", "4i", 0.4927, 0, 0.2643], ["Si", "4i", 0.3357, 0, 0.1713], ["Te", "2a", 0, 0, 0], ["Te", "4i", 0.3343, 0, 0.6662], ["S", "2c", 0, 0, 0.5]], "relaxed_in": "r²SCAN+rVV10", "starting_structure": "a calculated one from the Alexandria database"}, "ground_state": {"method": "r²SCAN+rVV10", "program": "dft", "energy_above_hull_meV_per_atom": 19, "band_gap_eV": 0.0, "band_gap_with_spin_orbit_eV": 0.0, "magnetic_order": "none"}, "notes_on_the_results": {"notes": ["When HSE06 is made self-consistent with spin–orbit coupling, there is still no gap."]}, "run_times": {"this_property": ["HSE06 single point with band energies (12 atoms, 36 k-points, bands at 11 k-points): 45 s on 16 vCPUs (AMD EPYC).", "r²SCAN+SOC single point with band energies (12 atoms, 80 k-points, with a search for the band edges over many further k-points): 46 s on 16 vCPUs (AMD EPYC).", "HSE06+SOC single point with band energies (12 atoms, 36 k-points, bands at 3 k-points): 3.2 min on 32 vCPUs (AMD EPYC).", "r²SCAN single point (12 atoms, 24 k-points): 13 s on 4 vCPUs (AMD EPYC).", "r²SCAN single point (12 atoms, 288 k-points): 17 s on 16 vCPUs (AMD EPYC).", "r²SCAN single point with band energies (12 atoms, 135 k-points, bands at 196 k-points): 21 s on 16 vCPUs (AMD EPYC).", "Together these used 2.3 vCPU-hours."]}}